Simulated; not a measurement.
{"formula": "KSrUCl6", "space_group": "P-31c", "property": "refractive index and optical absorption", "method": {"name": "r²SCAN+U by independent particles, moved to HSE06's gap, without excitons, local fields, phonons or spin–orbit coupling", "program": "dft", "known_error": "We have no test on magnets, and in our tests on 54 other crystals with direct gaps over 1.2 eV, it missed the refractive index measured below the gap by 3% on average."}, "notes": ["In a magnet one shift for all transitions is crude, and those within an ion's own shell, which colour many such crystals, are missing. With uranium, spin–orbit coupling could lower the edge by anything from almost nothing to about 1.2 eV, and no value from this spectrum is corrected for that. If p, d or f levels of uranium form a band edge, spin–orbit coupling mixes them, which can brighten a weak or forbidden transition, though not one that parity forbids. r²SCAN+U misplaces the f levels of uranium, so the transitions from or to them are unreliable.", "Spin–orbit coupling, which is left out, splits a partly filled f shell, and may change the gap and this spectrum markedly.", "The onsets share the error of HSE06's gap. We have no test on such magnets, and in our tests on four magnetic dioxides of actinides HSE06 missed the measured gap by 0.3 eV on average.", "The remaining notes are on the crystal's structure and ground state.", "The ground state's moments on uranium are the spins alone, without the orbital moments that spin–orbit coupling brings. The real moments on uranium, and their order, may be quite different, or they may vanish.", "In our tests on UO₂, CeO₂ and CeF₃, the gap in r²SCAN+U was about 1 to 3 eV too narrow (against the measured gaps in Chen and Kaltsoyannis, J. Phys. Chem. C 126, 11426, 2022; Lukens et al., Chemical Science, 2023; and Itoh et al., Journal of Luminescence, 2009).", "With spin–orbit coupling a gap in r²SCAN+U is usually too narrow, so it needn't be nearer the real one than the gap without.", "r²SCAN+U can choose the wrong magnetic order, or give one to a crystal that really has none."], "caution": "The crystal's structure or ground state is in some doubt; see the notes after the results.", "structure": {"cell": {"a": 7.466, "c": 12.885}, "sites": [["K", "2b", 0, 0, 0], ["Sr", "2c", "1/3", "2/3", 0.25], ["U", "2d", "2/3", "1/3", 0.25], ["Cl", "12i", 0.0121, 0.3664, 0.6317]], "relaxed_in": "r²SCAN+U (U = 1 eV on uranium)", "starting_structure": "a calculated one from the Alexandria database"}, "values": {"refractive_index_at_long_wavelengths": 1.64, "electronic_permittivity": 2.68, "refractive_index_at_589_nm": 1.67, "refractive_index_at_589_nm_by_polarisation": {"across c": 1.68, "along c": 1.65}, "birefringence_at_long_wavelengths": 0.029, "birefringence_at_589_nm": 0.032, "abbe_number": 24, "onset_of_direct_absorption_at_1_per_μm_eV": 3.34, "onset_above_band_gap_eV": 0.0, "onset_of_direct_absorption_at_10_per_μm_eV": 3.65, "direct_absorption_at_589_nm_per_μm": 0, "efficiency_of_an_ideal_solar_cell_0.5_μm_thick_by_direct_absorption_percent": 1.7}, "ground_state": {"method": "r²SCAN+U", "program": "dft", "energy_above_hull_meV_per_atom": 55, "magnetic_order": "ferromagnetic", "kind_of_order_is_decided_in_this_method": false}, "notes_on_the_results": {"notes": ["Every transition is moved up by 0.75 eV, which makes the least direct gap 3.34 eV, as in HSE06. That is also its band gap, to within 0.02 eV.", "The transition across r²SCAN+U's least direct gap, at M, is weak: its Kane energy 2|p|²/m is 0.11 eV, as a mean over polarisations (0.12 across c and 0.08 along c). That is summed over the 6 transitions within about 0.03 eV of the lowest. No transition at that point up to 3.0 eV higher has a mean Kane energy of 1 eV.", "Up to 10 eV, the mean ε₂, smoothed by 0.1 eV, has peaks of 1.3 at 3.8 eV, 3.3 at 7.8 eV and 3.4 at 9.2 eV.", "The remaining notes are on the crystal's structure and ground state.", "The magnetic order is undecided, since the lowest states are too close to rank with confidence. The spins lie 7.5 Å or more apart and hardly couple, so they would be paramagnetic at all but the lowest temperatures."]}, "run_times": {"this_property": ["HSE06 single point with band energies (18 atoms, 18 k-points, bands at 3 k-points, spin-polarised): 8.9 min on 16 vCPUs (Intel Xeon).", "HSE06 single point with band energies (18 atoms, 18 k-points, bands at 3 k-points, spin-polarised): 3.2 min on 32 vCPUs (Intel Xeon).", "PBEsol+U single point, 7 runs (18 atoms, 2×2×2 k-mesh, spin-polarised): 20 s to 7.5 min each on 4 vCPUs (Intel Xeon), summing to 25 min.", "PBEsol+U search for the lowest filling of the orbitals (18 atoms, 2×2×2 k-mesh, spin-polarised, light settings): 7.9 min on 4 vCPUs (Intel Xeon).", "r²SCAN+U single point with independent-particle optics, 2 runs (18 atoms, 75 k-points, spin-polarised): 48 s (1 k-point for the optics, 77 empty bands) and 13 min (140 empty bands, k·p interpolation between the k-points) on 16 vCPUs (Intel Xeon).", "Together these used 10 vCPU-hours."]}}